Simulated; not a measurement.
{"formula": "KYbP2O7·2H2O", "space_group": "P2_1/c", "property": "band gap", "method": {"name": "HSE06, without phonons or spin–orbit coupling", "program": "dft", "known_error": "We have no test on such magnets, and in our tests on 44 magnetic insulators of 3d metals HSE06 missed the measured gap by 0.7 eV on average."}, "notes": ["Spin–orbit coupling, which is left out, splits a partly filled f shell, and may change this gap markedly.", "Coordinates of k are in the reciprocal axes of the conventional cell.", "The remaining notes are on the crystal's structure and ground state.", "r²SCAN binds trivalent Yb too weakly, by about 0.6 eV for each Yb atom beyond its usual error, and divalent YbCl₂ by 0.4, in our tests against measurement. It also puts Yb's filled 4f levels too high, which narrows the gap of a compound of divalent Yb or closes it.", "r²SCAN can choose the wrong magnetic order, or give one to a crystal that really has none."], "caution": "The crystal's structure or ground state is in some doubt; see the notes after the results.", "values": {"band_gap_eV": 4.78, "gap_type": "direct", "valence_top_at": "zone-boundary point k = (0.5, 0, 0)", "conduction_bottom_at": "zone-boundary point k = (0.5, 0, 0)", "least_direct_gap_eV": 4.78, "band_gap_with_spin_orbit_eV": null}, "structure": {"cell": {"a": 7.69, "b": 10.395, "c": 9.996, "beta": 93.02}, "sites": [["K", "4e", 0.2469, 0.2197, 0.349], ["Yb", "4e", 0.2502, 0.6204, 0.1711], ["H", "4e", 0.0339, 0.1888, 0.0368], ["H", "4e", 0.2137, 0.4956, 0.4549], ["H", "4e", 0.0735, 0.0749, 0.1309], ["H", "4e", 0.3464, -0.1122, 0.9599], ["P", "4e", 0.1043, 0.6052, 0.8336], ["P", "4e", 0.4663, 0.6481, 0.8746], ["O", "4e", 0.002, 0.5101, 0.2144], ["O", "4e", 0.0871, 0.7161, 0.7349], ["O", "4e", 0.0767, 0.6461, 0.9769], ["O", "4e", 0.1218, 0.1229, 0.0572], ["O", "4e", 0.2799, 0.555, 0.4006], ["O", "4e", 0.3042, 0.5531, 0.8308], ["O", "4e", 0.3701, 0.0691, 0.637], ["O", "4e", 0.4368, 0.6907, 0.0171], ["O", "4e", 0.4569, 0.74, 0.2778]], "relaxed_in": "r²SCAN", "starting_structure": "a calculated one from the Materials Project"}, "ground_state": {"method": "r²SCAN", "program": "dft", "energy_above_hull_meV_per_atom": 16, "band_gap_eV": 1.01, "band_gap_with_spin_orbit_eV": 0.82, "magnetic_order": "ferromagnetic", "kind_of_order_is_decided_in_this_method": false}, "notes_on_the_results": {"notes": ["Both edges belong to the minority spin.", "HSE06 with spin–orbit coupling isn't set up here for magnets. The change that the coupling makes in r²SCAN would leave a gap of 4.59 eV, but what it does to this partly filled shell there needn't hold in HSE06.", "The remaining notes are on the crystal's structure and ground state.", "The magnetic order is undecided, since the lowest states are too close to rank with confidence.", "The gap depends on the order: in r²SCAN and on the same k-points, another state, with opposed spins and no net moment, has a gap that is 0.07 eV wider.", "The ground state's band edges weren't searched for again with spin–orbit coupling, so its gap with that may be too wide."]}, "run_times": {"this_property": ["HSE06 single point with band energies (68 atoms, 12 k-points, bands at 6 k-points, spin-polarised): 46 min on 32 vCPUs (Intel Xeon)."]}}